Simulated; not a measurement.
{"formula": "Sc4SiN2S", "space_group": "P-6m2", "property": "band gap", "method": {"name": "HSE06, without phonons or spin–orbit coupling", "program": "dft", "known_error": "In our tests HSE06 closed several narrow gaps, of up to 0.3 eV, and an optical one of 0.75 eV. A zero can also be false where the real crystal has a lower symmetry."}, "notes": ["The calculation keeps the crystal's symmetry, so it could miss a gap that needs orbitals or charges to order, or atoms to pair."], "values": {"band_gap_eV": 0.0}, "structure": {"cell": {"a": 3.297, "c": 12.521}, "sites": [["Sc", "2g", 0, 0, 0.3589], ["Sc", "2h", "1/3", "2/3", 0.1658], ["Si", "1a", 0, 0, 0], ["N", "2i", "2/3", "1/3", 0.2651], ["S", "1d", "1/3", "2/3", 0.5]], "relaxed_in": "r²SCAN", "starting_structure": "a calculated one from the Open Quantum Materials Database"}, "ground_state": {"method": "r²SCAN", "program": "dft", "energy_above_hull_meV_per_atom": 117, "band_gap_eV": 0.0, "magnetic_order": "none"}, "run_times": {"this_property": ["HSE06 single point with band energies (8 atoms, 192 k-points, bands at 5 k-points): 20 s on 16 vCPUs (AMD EPYC)."]}}